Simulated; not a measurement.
{"formula": "Zn2CrV3O8", "space_group": "R-3", "property": "magnetic ground state among collinear orders", "method": {"name": "r²SCAN+U (U = 1 eV on Cr and 1 eV on V)", "program": "dft", "known_error": "On oxides and halides with a U in our tests, it told rightly whether a magnet has a net moment or is an antiferromagnet in 158 of 184, missed measured ordered moments by 0.3 μB on average, and gave an order to 10 of 11 that really have none. Its competing phases and elements may have used one too. Put on one zero, their energies agreed within 0.13 meV per atom in nine of ten, but about one magnetic run in fifty ended in another state."}, "notes": ["The moments are spins alone, and a site's is that within a sphere whose radius is about 0.4 of its atom's shortest bond.", "In our tests on oxides, the gap in r²SCAN with a U missed measured ones by 0.5 eV on average, and was about as often too wide as too narrow.", "With a U, an order of the d orbitals can distort a crystal far more than it really does."], "caution": "Some of these results are doubtful; see the notes after them.", "structure": {"cell": {"a": 5.936, "c": 14.521}, "sites": [["Zn", "6c", 0, 0, 0.3749], ["Cr", "3a", 0, 0, 0], ["V", "9d", 0.5, 0, 0.5], ["O", "6c", 0, 0, 0.2388], ["O", "18f", 0.0279, 0.5061, 0.7517]], "relaxed_in": "r²SCAN+U (U = 1 eV on Cr and 1 eV on V)", "starting_structure": "a guess, made by putting other elements into another crystal's structure, and relaxing or resizing it with learned potentials"}, "values": {"magnetic_order": "ferrimagnetic", "kind_of_order_is_decided_in_this_method": true, "net_moment_μB_per_formula_unit": 3.0, "magnetisation_T": 0.24, "site_moments_μB": {"Cr": -2.41, "V": 1.52}, "list_of_orders": [{"order": "the ground state's order (spins opposed in none of the V–V pairs at 2.96 Å, all of the Cr–V pairs at 2.98 Å and none of the V–V pairs at 5.12 Å)", "energy_meV_per_magnetic_atom": -20}, {"order": "spins opposed in 1/3 of the V–V pairs at 2.96 Å, 5/6 of the Cr–V pairs at 2.98 Å and 2/3 of the V–V pairs at 5.12 Å", "energy_meV_per_magnetic_atom": -16.2}, {"order": "spins opposed in none of the V–V pairs at 2.96 Å, half of the Cr–V pairs at 2.98 Å and none of the V–V pairs at 5.12 Å", "energy_meV_per_magnetic_atom": -11.3}, {"order": "parallel spins", "energy_meV_per_magnetic_atom": 0}]}, "ground_state": {"method": "r²SCAN+U", "program": "dft", "energy_above_hull_meV_per_atom": 2}, "notes_on_the_results": {"notes": ["By their coarse meshes of k-points, the list's energies can be several meV off.", "The crystal's structure is within 0.1 Å of space group R-3m.", "The crystal's relaxation began in space group R-3m with 14 atoms in the primitive cell, and didn't keep that symmetry.", "Spins are opposed in all of the Cr–V pairs at 2.97 Å and in none of the V–V pairs at 2.97 Å.", "This is the lowest state found from ten collinear starts. The list's distances and energies, per Cr or V atom, are from rougher runs with fewer k-points, on the structure relaxed from parallel spins. With the two compared states relaxed and with the full k-points, this state lies 24 meV per Cr or V atom below parallel spins. The list leaves out further states, from −9.6 up.", "The electrons with a U may settle in several states, and this is the lowest that a search found in this cell. The orbitals with a U have less symmetry than the starting structure, and the atoms were free to follow."]}}